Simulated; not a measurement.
{"series": "Core levels of the products of the adsorption of Hhfac on monoclinic HfO₂(-111)", "what_changes": "how the surface is ended", "about": "These values are gathered from the members' own records, and the series may have further members that aren't given here. A pair of members is compared in the methods that have both. The methods disagree on it if two put it in opposite orders, each by more than any stated margin, and it's otherwise too close to tell if one is within that margin. Signs are counted likewise. A percentage is null where the mean size is within the margin. Agreement between methods doesn't show that they're right.", "quantities": [{"quantity": "F 1s binding energy from the clean face's vacuum level, in eV", "methods_and_checks": ["Plane-wave PAW DFT in VASP 6.6.1, as the difference of total energies with and without a core hole, corrected on a surface for the hole's periodic images. Each functional takes the same structure, which r²SCAN+rVV10 in our DFT code relaxed, mostly from a learned potential's proposal. Each element's binding energies are tied to one measured line, so the functionals' agreement on their size shows little, and it's their changes between members that test them. The runs have a frozen core, and on our test molecules r²SCAN's 2p shifts of Al, Si, P and S were on average 6 to 7% larger than all-electron PySCF's, by up to 0.6 eV, and some metals' were off by as large a share or more. A small shift whose initial- and final-state parts nearly cancel can be off by a larger one. A member with unlike atoms of an element gives the sort that its note names. Unless the quantity names an element, that atom can be of another element from one member to the next, as the one that binds comes first. Outside metals each face has its own zero, its vacuum level, so a change of binding energy between faces includes that of their potentials, and spectra wouldn't show it as it stands. Members can differ in their site and coverage, and their own records have the known errors."], "members": [{"member": "bare monoclinic HfO₂(-111)", "note": "1s of F in C5HF6O2, bonded to C, and to Hf of the surface; its sort is unchecked against measurements", "r²SCAN": 693.75, "HSE06": 693.77, "PBEsol": 693.64}, {"member": "hydroxylated monoclinic HfO₂(-111), with 2.3 terminal OH and 2.3 bridging OH per nm²", "note": "1s of F in C5HF6O2, bonded to C; its sort is unchecked against measurements", "r²SCAN": 693.5, "HSE06": 693.58, "PBEsol": 693.42}, {"member": "hydroxylated monoclinic HfO₂(-111), with 2.3 terminal OH, 2.3 bridging OH and 2.3 H₂O per nm²", "note": "1s of F in C5HF6O2, bonded to C; its sort is unchecked against measurements", "r²SCAN": 693.33, "HSE06": 693.41, "PBEsol": 693.28}], "agreement": {"margin": 0.1, "all methods": {"on_each_member's_sign": {"agree": 3, "disagree": 0}, "on_each_pair's_order": {"agree": 3, "disagree": 0}}, "HSE06 against r²SCAN": {"on_each_member's_sign": {"agree": 3, "disagree": 0}, "on_each_pair's_order": {"agree": 3, "disagree": 0}, "mean_difference": 0.06, "mean_absolute_difference_as_percent_of_the_mean_size": 0.0, "mean_absolute_difference_in_changes_between_members_as_percent_of_their_mean_size": 14.3}, "PBEsol against r²SCAN": {"on_each_member's_sign": {"agree": 3, "disagree": 0}, "on_each_pair's_order": {"agree": 3, "disagree": 0}, "mean_difference": -0.08, "mean_absolute_difference_as_percent_of_the_mean_size": 0.0, "mean_absolute_difference_in_changes_between_members_as_percent_of_their_mean_size": 14.3}}}, {"quantity": "shift from free Hhfac's F bonded to C, in eV", "methods_and_checks": ["Plane-wave PAW DFT in VASP 6.6.1, as the difference of total energies with and without a core hole, corrected on a surface for the hole's periodic images. Each functional takes the same structure, which r²SCAN+rVV10 in our DFT code relaxed, mostly from a learned potential's proposal. Each element's binding energies are tied to one measured line, so the functionals' agreement on their size shows little, and it's their changes between members that test them. The runs have a frozen core, and on our test molecules r²SCAN's 2p shifts of Al, Si, P and S were on average 6 to 7% larger than all-electron PySCF's, by up to 0.6 eV, and some metals' were off by as large a share or more. A small shift whose initial- and final-state parts nearly cancel can be off by a larger one. A member with unlike atoms of an element gives the sort that its note names. Unless the quantity names an element, that atom can be of another element from one member to the next, as the one that binds comes first. Outside metals each face has its own zero, its vacuum level, so a change of binding energy between faces includes that of their potentials, and spectra wouldn't show it as it stands. Members can differ in their site and coverage, and their own records have the known errors."], "members": [{"member": "bare monoclinic HfO₂(-111)", "note": "1s of F in C5HF6O2, bonded to C, and to Hf of the surface; counted from free Hhfac's F bonded to C (the mean of 6 such atoms, at 694.49 eV in r²SCAN, which lie from 694.41 to 694.63); its sort is unchecked against measurements", "r²SCAN": -0.74, "HSE06": -0.76, "PBEsol": -0.81}, {"member": "hydroxylated monoclinic HfO₂(-111), with 2.3 terminal OH and 2.3 bridging OH per nm²", "note": "1s of F in C5HF6O2, bonded to C; counted from free Hhfac's F bonded to C (the mean of 6 such atoms, at 694.49 eV in r²SCAN, which lie from 694.41 to 694.63); its sort is unchecked against measurements", "r²SCAN": -0.99, "HSE06": -0.95, "PBEsol": -1.03}, {"member": "hydroxylated monoclinic HfO₂(-111), with 2.3 terminal OH, 2.3 bridging OH and 2.3 H₂O per nm²", "note": "1s of F in C5HF6O2, bonded to C; counted from free Hhfac's F bonded to C (the mean of 6 such atoms, at 694.49 eV in r²SCAN, which lie from 694.41 to 694.63); its sort is unchecked against measurements", "r²SCAN": -1.15, "HSE06": -1.12, "PBEsol": -1.17}], "agreement": {"margin": 0.1, "all methods": {"on_each_member's_sign": {"agree": 3, "disagree": 0}, "on_each_pair's_order": {"agree": 3, "disagree": 0}}, "HSE06 against r²SCAN": {"on_each_member's_sign": {"agree": 3, "disagree": 0}, "on_each_pair's_order": {"agree": 3, "disagree": 0}, "mean_difference": 0.0167, "mean_absolute_difference_as_percent_of_the_mean_size": 3.1, "mean_absolute_difference_in_changes_between_members_as_percent_of_their_mean_size": 14.6}, "PBEsol against r²SCAN": {"on_each_member's_sign": {"agree": 3, "disagree": 0}, "on_each_pair's_order": {"agree": 3, "disagree": 0}, "mean_difference": -0.0433, "mean_absolute_difference_as_percent_of_the_mean_size": 4.5, "mean_absolute_difference_in_changes_between_members_as_percent_of_their_mean_size": 12.2}}}, {"quantity": "O 1s binding energy from the clean face's vacuum level, in eV", "methods_and_checks": ["Plane-wave PAW DFT in VASP 6.6.1, as the difference of total energies with and without a core hole, corrected on a surface for the hole's periodic images. Each functional takes the same structure, which r²SCAN+rVV10 in our DFT code relaxed, mostly from a learned potential's proposal. Each element's binding energies are tied to one measured line, so the functionals' agreement on their size shows little, and it's their changes between members that test them. The runs have a frozen core, and on our test molecules r²SCAN's 2p shifts of Al, Si, P and S were on average 6 to 7% larger than all-electron PySCF's, by up to 0.6 eV, and some metals' were off by as large a share or more. A small shift whose initial- and final-state parts nearly cancel can be off by a larger one. A member with unlike atoms of an element gives the sort that its note names. Unless the quantity names an element, that atom can be of another element from one member to the next, as the one that binds comes first. Outside metals each face has its own zero, its vacuum level, so a change of binding energy between faces includes that of their potentials, and spectra wouldn't show it as it stands. Members can differ in their site and coverage, and their own records have the known errors."], "members": [{"member": "bare monoclinic HfO₂(-111)", "note": "1s of O in C5HF6O2, bonded to C, and to Hf of the surface; its own record has a doubt; its sort is unchecked against measurements. Its energy was slow to settle, probably as electrons drifted into a level that the hole pulls down, so every functional's value may include some or all of that transfer.", "r²SCAN": 537.41, "HSE06": 537.38, "PBEsol": 537.42}, {"member": "hydroxylated monoclinic HfO₂(-111), with 2.3 terminal OH and 2.3 bridging OH per nm²", "note": "1s of O in C5HF6O2, bonded to C, and to Hf of the surface; its sort is unchecked against measurements", "r²SCAN": 537.23, "HSE06": 537.18, "PBEsol": 537.22}, {"member": "hydroxylated monoclinic HfO₂(-111), with 2.3 terminal OH, 2.3 bridging OH and 2.3 H₂O per nm²", "note": "1s of O in C5HF6O2, bonded to C, and to Hf of the surface; its sort is unchecked against measurements", "r²SCAN": 536.99, "HSE06": 536.92, "PBEsol": 537.0}], "agreement": {"margin": 0.1, "all methods": {"on_each_member's_sign": {"agree": 3, "disagree": 0}, "on_each_pair's_order": {"agree": 3, "disagree": 0}}, "HSE06 against r²SCAN": {"on_each_member's_sign": {"agree": 3, "disagree": 0}, "on_each_pair's_order": {"agree": 3, "disagree": 0}, "mean_difference": -0.05, "mean_absolute_difference_as_percent_of_the_mean_size": 0.0, "mean_absolute_difference_in_changes_between_members_as_percent_of_their_mean_size": 9.5}, "PBEsol against r²SCAN": {"on_each_member's_sign": {"agree": 3, "disagree": 0}, "on_each_pair's_order": {"agree": 3, "disagree": 0}, "mean_difference": 0.00333, "mean_absolute_difference_as_percent_of_the_mean_size": 0.0, "mean_absolute_difference_in_changes_between_members_as_percent_of_their_mean_size": 4.8}}}, {"quantity": "shift from free Hhfac's O bonded to C, in eV", "methods_and_checks": ["Plane-wave PAW DFT in VASP 6.6.1, as the difference of total energies with and without a core hole, corrected on a surface for the hole's periodic images. Each functional takes the same structure, which r²SCAN+rVV10 in our DFT code relaxed, mostly from a learned potential's proposal. Each element's binding energies are tied to one measured line, so the functionals' agreement on their size shows little, and it's their changes between members that test them. The runs have a frozen core, and on our test molecules r²SCAN's 2p shifts of Al, Si, P and S were on average 6 to 7% larger than all-electron PySCF's, by up to 0.6 eV, and some metals' were off by as large a share or more. A small shift whose initial- and final-state parts nearly cancel can be off by a larger one. A member with unlike atoms of an element gives the sort that its note names. Unless the quantity names an element, that atom can be of another element from one member to the next, as the one that binds comes first. Outside metals each face has its own zero, its vacuum level, so a change of binding energy between faces includes that of their potentials, and spectra wouldn't show it as it stands. Members can differ in their site and coverage, and their own records have the known errors."], "members": [{"member": "bare monoclinic HfO₂(-111)", "note": "1s of O in C5HF6O2, bonded to C, and to Hf of the surface; counted from free Hhfac's O bonded to C; its own record has a doubt; its sort is unchecked against measurements. Its energy was slow to settle, probably as electrons drifted into a level that the hole pulls down, so every functional's value may include some or all of that transfer.", "r²SCAN": -1.49, "HSE06": -1.53, "PBEsol": -1.52}, {"member": "hydroxylated monoclinic HfO₂(-111), with 2.3 terminal OH and 2.3 bridging OH per nm²", "note": "1s of O in C5HF6O2, bonded to C, and to Hf of the surface; counted from free Hhfac's O bonded to C; its sort is unchecked against measurements", "r²SCAN": -1.68, "HSE06": -1.74, "PBEsol": -1.73}, {"member": "hydroxylated monoclinic HfO₂(-111), with 2.3 terminal OH, 2.3 bridging OH and 2.3 H₂O per nm²", "note": "1s of O in C5HF6O2, bonded to C, and to Hf of the surface; counted from free Hhfac's O bonded to C; its sort is unchecked against measurements", "r²SCAN": -1.91, "HSE06": -2.0, "PBEsol": -1.95}], "agreement": {"margin": 0.1, "all methods": {"on_each_member's_sign": {"agree": 3, "disagree": 0}, "on_each_pair's_order": {"agree": 3, "disagree": 0}}, "HSE06 against r²SCAN": {"on_each_member's_sign": {"agree": 3, "disagree": 0}, "on_each_pair's_order": {"agree": 3, "disagree": 0}, "mean_difference": -0.0633, "mean_absolute_difference_as_percent_of_the_mean_size": 3.7, "mean_absolute_difference_in_changes_between_members_as_percent_of_their_mean_size": 11.9}, "PBEsol against r²SCAN": {"on_each_member's_sign": {"agree": 3, "disagree": 0}, "on_each_pair's_order": {"agree": 3, "disagree": 0}, "mean_difference": -0.04, "mean_absolute_difference_as_percent_of_the_mean_size": 2.4, "mean_absolute_difference_in_changes_between_members_as_percent_of_their_mean_size": 4.8}}}, {"quantity": "C 1s binding energy from the clean face's vacuum level, in eV", "methods_and_checks": ["Plane-wave PAW DFT in VASP 6.6.1, as the difference of total energies with and without a core hole, corrected on a surface for the hole's periodic images. Each functional takes the same structure, which r²SCAN+rVV10 in our DFT code relaxed, mostly from a learned potential's proposal. Each element's binding energies are tied to one measured line, so the functionals' agreement on their size shows little, and it's their changes between members that test them. The runs have a frozen core, and on our test molecules r²SCAN's 2p shifts of Al, Si, P and S were on average 6 to 7% larger than all-electron PySCF's, by up to 0.6 eV, and some metals' were off by as large a share or more. A small shift whose initial- and final-state parts nearly cancel can be off by a larger one. A member with unlike atoms of an element gives the sort that its note names. Unless the quantity names an element, that atom can be of another element from one member to the next, as the one that binds comes first. Outside metals each face has its own zero, its vacuum level, so a change of binding energy between faces includes that of their potentials, and spectra wouldn't show it as it stands. Members can differ in their site and coverage, and their own records have the known errors."], "members": [{"member": "bare monoclinic HfO₂(-111)", "note": "1s of C in C5HF6O2, bonded to O and 2 C; its own record has a doubt; its sort is unchecked against measurements. Its energy was slow to settle, probably as electrons drifted into a level that the hole pulls down, so every functional's value may include some or all of that transfer.", "r²SCAN": 292.91, "HSE06": 293.24, "PBEsol": 292.81}, {"member": "hydroxylated monoclinic HfO₂(-111), with 2.3 terminal OH and 2.3 bridging OH per nm²", "note": "1s of C in C5HF6O2, bonded to O and 2 C; its own record has a doubt; its sort is unchecked against measurements. Its energy was slow to settle, probably as electrons drifted into a level that the hole pulls down, so every functional's value may include some or all of that transfer.", "r²SCAN": 292.82, "HSE06": 293.13, "PBEsol": 292.67}, {"member": "hydroxylated monoclinic HfO₂(-111), with 2.3 terminal OH, 2.3 bridging OH and 2.3 H₂O per nm²", "note": "1s of C in C5HF6O2, bonded to O and 2 C; its own record has a doubt; its sort is unchecked against measurements. Its energy was slow to settle, probably as electrons drifted into a level that the hole pulls down, so every functional's value may include some or all of that transfer.", "r²SCAN": 292.44, "HSE06": 292.76, "PBEsol": 292.34}], "agreement": {"margin": 0.1, "all methods": {"on_each_member's_sign": {"agree": 3, "disagree": 0}, "on_each_pair's_order": {"agree": 2, "disagree": 0, "too_close_to_tell": 1}}, "HSE06 against r²SCAN": {"on_each_member's_sign": {"agree": 3, "disagree": 0}, "on_each_pair's_order": {"agree": 2, "disagree": 0, "too_close_to_tell": 1}, "mean_difference": 0.32, "mean_absolute_difference_as_percent_of_the_mean_size": 0.1, "mean_absolute_difference_in_changes_between_members_as_percent_of_their_mean_size": 4.3}, "PBEsol against r²SCAN": {"on_each_member's_sign": {"agree": 3, "disagree": 0}, "on_each_pair's_order": {"agree": 2, "disagree": 0, "too_close_to_tell": 1}, "mean_difference": -0.117, "mean_absolute_difference_as_percent_of_the_mean_size": 0.0, "mean_absolute_difference_in_changes_between_members_as_percent_of_their_mean_size": 10.6}}}, {"quantity": "shift from free Hhfac's C bonded to O and 2 C, in eV", "methods_and_checks": ["Plane-wave PAW DFT in VASP 6.6.1, as the difference of total energies with and without a core hole, corrected on a surface for the hole's periodic images. Each functional takes the same structure, which r²SCAN+rVV10 in our DFT code relaxed, mostly from a learned potential's proposal. Each element's binding energies are tied to one measured line, so the functionals' agreement on their size shows little, and it's their changes between members that test them. The runs have a frozen core, and on our test molecules r²SCAN's 2p shifts of Al, Si, P and S were on average 6 to 7% larger than all-electron PySCF's, by up to 0.6 eV, and some metals' were off by as large a share or more. A small shift whose initial- and final-state parts nearly cancel can be off by a larger one. A member with unlike atoms of an element gives the sort that its note names. Unless the quantity names an element, that atom can be of another element from one member to the next, as the one that binds comes first. Outside metals each face has its own zero, its vacuum level, so a change of binding energy between faces includes that of their potentials, and spectra wouldn't show it as it stands. Members can differ in their site and coverage, and their own records have the known errors."], "members": [{"member": "bare monoclinic HfO₂(-111)", "note": "1s of C in C5HF6O2, bonded to O and 2 C; counted from free Hhfac's C bonded to O and 2 C (the mean of 2 such atoms, at 294.40 eV in r²SCAN, which lie from 294.33 to 294.47); its own record has a doubt; its sort is unchecked against measurements. Its energy was slow to settle, probably as electrons drifted into a level that the hole pulls down, so every functional's value may include some or all of that transfer.", "r²SCAN": -1.48, "HSE06": -1.36, "PBEsol": -1.5}, {"member": "hydroxylated monoclinic HfO₂(-111), with 2.3 terminal OH and 2.3 bridging OH per nm²", "note": "1s of C in C5HF6O2, bonded to O and 2 C; counted from free Hhfac's C bonded to O and 2 C (the mean of 2 such atoms, at 294.40 eV in r²SCAN, which lie from 294.33 to 294.47); its own record has a doubt; its sort is unchecked against measurements. Its energy was slow to settle, probably as electrons drifted into a level that the hole pulls down, so every functional's value may include some or all of that transfer.", "r²SCAN": -1.58, "HSE06": -1.47, "PBEsol": -1.65}, {"member": "hydroxylated monoclinic HfO₂(-111), with 2.3 terminal OH, 2.3 bridging OH and 2.3 H₂O per nm²", "note": "1s of C in C5HF6O2, bonded to O and 2 C; counted from free Hhfac's C bonded to O and 2 C (the mean of 2 such atoms, at 294.40 eV in r²SCAN, which lie from 294.33 to 294.47); its own record has a doubt; its sort is unchecked against measurements. Its energy was slow to settle, probably as electrons drifted into a level that the hole pulls down, so every functional's value may include some or all of that transfer.", "r²SCAN": -1.95, "HSE06": -1.85, "PBEsol": -1.98}], "agreement": {"margin": 0.1, "all methods": {"on_each_member's_sign": {"agree": 3, "disagree": 0}, "on_each_pair's_order": {"agree": 2, "disagree": 0, "too_close_to_tell": 1}}, "HSE06 against r²SCAN": {"on_each_member's_sign": {"agree": 3, "disagree": 0}, "on_each_pair's_order": {"agree": 2, "disagree": 0, "too_close_to_tell": 1}, "mean_difference": 0.11, "mean_absolute_difference_as_percent_of_the_mean_size": 6.6, "mean_absolute_difference_in_changes_between_members_as_percent_of_their_mean_size": 4.3}, "PBEsol against r²SCAN": {"on_each_member's_sign": {"agree": 3, "disagree": 0}, "on_each_pair's_order": {"agree": 2, "disagree": 0, "too_close_to_tell": 1}, "mean_difference": -0.04, "mean_absolute_difference_as_percent_of_the_mean_size": 2.4, "mean_absolute_difference_in_changes_between_members_as_percent_of_their_mean_size": 10.6}}}, {"quantity": "shift from free Hhfac's C bonded to 3 F and C, in eV", "methods_and_checks": ["Plane-wave PAW DFT in VASP 6.6.1, as the difference of total energies with and without a core hole, corrected on a surface for the hole's periodic images. Each functional takes the same structure, which r²SCAN+rVV10 in our DFT code relaxed, mostly from a learned potential's proposal. Each element's binding energies are tied to one measured line, so the functionals' agreement on their size shows little, and it's their changes between members that test them. The runs have a frozen core, and on our test molecules r²SCAN's 2p shifts of Al, Si, P and S were on average 6 to 7% larger than all-electron PySCF's, by up to 0.6 eV, and some metals' were off by as large a share or more. A small shift whose initial- and final-state parts nearly cancel can be off by a larger one. A member with unlike atoms of an element gives the sort that its note names. Unless the quantity names an element, that atom can be of another element from one member to the next, as the one that binds comes first. Outside metals each face has its own zero, its vacuum level, so a change of binding energy between faces includes that of their potentials, and spectra wouldn't show it as it stands. Members can differ in their site and coverage, and their own records have the known errors."], "members": [{"member": "bare monoclinic HfO₂(-111)", "note": "1s of C in C5HF6O2, bonded to 3 F and C; the mean of 1 at -1.19 and 1 at -0.78 in r²SCAN; counted from free Hhfac's C bonded to 3 F and C (the mean of 2 such atoms, at 298.93 eV in r²SCAN, which lie from 298.76 to 299.11); its own record has a doubt; its sort is unchecked against measurements. At least one line's energy was slow to settle, probably as electrons drifted into a level that the hole pulls down, so every functional's value may include some or all of that transfer.", "HSE06": -0.95, "PBEsol": -1.03}, {"member": "hydroxylated monoclinic HfO₂(-111), with 2.3 terminal OH and 2.3 bridging OH per nm²", "note": "1s of C in C5HF6O2, bonded to 3 F and C; counted from free Hhfac's C bonded to 3 F and C (the mean of 2 such atoms, at 298.93 eV in r²SCAN, which lie from 298.76 to 299.11); its sort is unchecked against measurements", "HSE06": -1.35, "PBEsol": -1.42}, {"member": "hydroxylated monoclinic HfO₂(-111), with 2.3 terminal OH, 2.3 bridging OH and 2.3 H₂O per nm²", "note": "1s of C in C5HF6O2, bonded to 3 F and C; counted from free Hhfac's C bonded to 3 F and C (the mean of 2 such atoms, at 298.93 eV in r²SCAN, which lie from 298.76 to 299.11); its sort is unchecked against measurements", "HSE06": -1.53, "PBEsol": -1.58}]}, {"quantity": "shift from free Hhfac's C bonded to H and 2 C, in eV", "methods_and_checks": ["Plane-wave PAW DFT in VASP 6.6.1, as the difference of total energies with and without a core hole, corrected on a surface for the hole's periodic images. Each functional takes the same structure, which r²SCAN+rVV10 in our DFT code relaxed, mostly from a learned potential's proposal. Each element's binding energies are tied to one measured line, so the functionals' agreement on their size shows little, and it's their changes between members that test them. The runs have a frozen core, and on our test molecules r²SCAN's 2p shifts of Al, Si, P and S were on average 6 to 7% larger than all-electron PySCF's, by up to 0.6 eV, and some metals' were off by as large a share or more. A small shift whose initial- and final-state parts nearly cancel can be off by a larger one. A member with unlike atoms of an element gives the sort that its note names. Unless the quantity names an element, that atom can be of another element from one member to the next, as the one that binds comes first. Outside metals each face has its own zero, its vacuum level, so a change of binding energy between faces includes that of their potentials, and spectra wouldn't show it as it stands. Members can differ in their site and coverage, and their own records have the known errors."], "members": [{"member": "bare monoclinic HfO₂(-111)", "note": "1s of C in C5HF6O2, bonded to H and 2 C; counted from free Hhfac's C bonded to H and 2 C; its sort is unchecked against measurements", "r²SCAN": -1.45, "HSE06": -1.47, "PBEsol": -1.47}, {"member": "hydroxylated monoclinic HfO₂(-111), with 2.3 terminal OH and 2.3 bridging OH per nm²", "note": "1s of C in C5HF6O2, bonded to H and 2 C; counted from free Hhfac's C bonded to H and 2 C; its sort is unchecked against measurements", "r²SCAN": -1.67, "HSE06": -1.68, "PBEsol": -1.71}, {"member": "hydroxylated monoclinic HfO₂(-111), with 2.3 terminal OH, 2.3 bridging OH and 2.3 H₂O per nm²", "note": "1s of C in C5HF6O2, bonded to H and 2 C; counted from free Hhfac's C bonded to H and 2 C; its sort is unchecked against measurements", "r²SCAN": -2.01, "HSE06": -2.03, "PBEsol": -2.03}], "agreement": {"margin": 0.1, "all methods": {"on_each_member's_sign": {"agree": 3, "disagree": 0}, "on_each_pair's_order": {"agree": 3, "disagree": 0}}, "HSE06 against r²SCAN": {"on_each_member's_sign": {"agree": 3, "disagree": 0}, "on_each_pair's_order": {"agree": 3, "disagree": 0}, "mean_difference": -0.0167, "mean_absolute_difference_as_percent_of_the_mean_size": 1.0, "mean_absolute_difference_in_changes_between_members_as_percent_of_their_mean_size": 1.8}, "PBEsol against r²SCAN": {"on_each_member's_sign": {"agree": 3, "disagree": 0}, "on_each_pair's_order": {"agree": 3, "disagree": 0}, "mean_difference": -0.0267, "mean_absolute_difference_as_percent_of_the_mean_size": 1.6, "mean_absolute_difference_in_changes_between_members_as_percent_of_their_mean_size": 3.6}}}, {"quantity": "shift from the substrate's own line, of a surface atom that the species has changed, in eV", "methods_and_checks": ["Plane-wave PAW DFT in VASP 6.6.1, as the difference of total energies with and without a core hole, corrected on a surface for the hole's periodic images. Each functional takes the same structure, which r²SCAN+rVV10 in our DFT code relaxed, mostly from a learned potential's proposal. Each element's binding energies are tied to one measured line, so the functionals' agreement on their size shows little, and it's their changes between members that test them. The runs have a frozen core, and on our test molecules r²SCAN's 2p shifts of Al, Si, P and S were on average 6 to 7% larger than all-electron PySCF's, by up to 0.6 eV, and some metals' were off by as large a share or more. A small shift whose initial- and final-state parts nearly cancel can be off by a larger one. A member with unlike atoms of an element gives the sort that its note names. Unless the quantity names an element, that atom can be of another element from one member to the next, as the one that binds comes first. Outside metals each face has its own zero, its vacuum level, so a change of binding energy between faces includes that of their potentials, and spectra wouldn't show it as it stands. Members can differ in their site and coverage, and their own records have the known errors."], "members": [{"member": "bare monoclinic HfO₂(-111)", "note": "4f7/2 of surface Hf bonded to 6 O, and to O of the species; its sort is unchecked against measurements", "r²SCAN": -0.15, "HSE06": -0.13, "PBEsol": -0.14}, {"member": "hydroxylated monoclinic HfO₂(-111), with 2.3 terminal OH and 2.3 bridging OH per nm²", "note": "4f7/2 of surface Hf bonded to 6 O, and to O of the species; its sort is unchecked against measurements", "r²SCAN": 0.15, "HSE06": 0.16, "PBEsol": 0.14}, {"member": "hydroxylated monoclinic HfO₂(-111), with 2.3 terminal OH, 2.3 bridging OH and 2.3 H₂O per nm²", "note": "4f7/2 of surface Hf bonded to 6 O, and to O of the species; its sort is unchecked against measurements", "r²SCAN": 0.48, "HSE06": 0.53, "PBEsol": 0.45}], "agreement": {"margin": 0.1, "all methods": {"on_each_member's_sign": {"agree": 3, "disagree": 0}, "on_each_pair's_order": {"agree": 3, "disagree": 0}}, "HSE06 against r²SCAN": {"on_each_member's_sign": {"agree": 3, "disagree": 0}, "on_each_pair's_order": {"agree": 3, "disagree": 0}, "mean_difference": 0.0267, "mean_absolute_difference_as_percent_of_the_mean_size": 10.3, "mean_absolute_difference_in_changes_between_members_as_percent_of_their_mean_size": 6.3}, "PBEsol against r²SCAN": {"on_each_member's_sign": {"agree": 3, "disagree": 0}, "on_each_pair's_order": {"agree": 3, "disagree": 0}, "mean_difference": -0.01, "mean_absolute_difference_as_percent_of_the_mean_size": 6.4, "mean_absolute_difference_in_changes_between_members_as_percent_of_their_mean_size": 6.3}}}]}